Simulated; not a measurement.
{"material": "Hf0.5Zr0.5O2 with Sc on 9.38% of the cation sites and P on 9.38% of the cation sites, stress-free", "series": ["Hf0.5Zr0.5O2 with 3 X on cation sites and 3 P on cation sites, in a cell of 32 formula units, stress-free: the element X changes", "Hf0.5Zr0.5O2 with n Sc on cation sites and n P on cation sites, in a cell of 32 formula units, stress-free: the number n changes", "Fluorite oxides with 3 Sc on cation sites and 3 P on cation sites, in a cell of 32 formula units, stress-free: the host changes"], "method": "Plane-wave PAW DFT in our DFT code, with static nuclei, in a neutral periodic cell of 32 formula units, Hf13Zr13Sc3P3O64. Structures were searched with the learned potential PET-MAD, which also proposed the steps, and relaxed on r²SCAN+rVV10's forces at the k-point (¼, ¼, ¼). Values in r²SCAN, PBEsol and LDA are each relaxed again in that functional, on its own lattice, and HSE06's are single points on the r²SCAN+rVV10 structures. Energies, gaps and charges are taken on four k-points that include Γ, after a search for lower electronic states, which also tries spin in the main method, and in the others if the gap is narrow. A gap is between the last filled and the first empty level there, a defect's included. The smooth cutoff is centred at 570 eV, or 510 eV in HSE06. The cell's edges are free and its angles held, but for the monoclinic phase's own. The polar phase's long axis is a, its polar and spacer layers alternate along b, and its polar axis is c. Space groups are those of the pure oxides. Each phase was tested for a plateau by relaxing its atoms further, towards 0.001 eV/Å, and then its cell if they moved, and any fall of over 0.5 meV per formula unit was kept. The cations are in one fixed quasi-random arrangement. Coordinations are Hoppe's effective ones, with their weighted bond lengths. The search for the tetragonal phase leans against forms in which Hf and Zr lose their eighth bond, and of two searches for a sevenfold phase, one that keeps it whole is preferred to one that half collapses. Two cells' levels are lined up by the mean electrostatic potential at their O atoms. There is no vibrational, surface or interface energy.", "known_errors": ["The checks against measurements give mean differences, for r²SCAN+rVV10 unless another method is named. Our marks were set beforehand. A value's is in brackets, and changes between compositions or stresses have to be within 50% of their size, with 80% going the right way.", "The polar phase's lattice constants, against measured ones of HfO2 with Ce, Y or Zr and of ZrO2: 0.6% off on 16 values (mark 1%). This met our marks.", "The HSE06 gap, against a film of Hf0.5Zr0.5O2: 6% too high on 1 value (mark 10%). This met our marks.", "The tetragonal phase's energy over the monoclinic's at 0 K, against the heats of that change in hot HfO2 and ZrO2: 28% too high on 2 values (mark 30%); the change is 98% off. This missed our marks.", "Whether the dopants with which one lab found a high remanent polarisation (Y, La, Sr, Ba, Nd, Sm and Er) favour polar over monoclinic HfO2, at 6.25%, more than those with a low one (Al, Ga, In, Mg, Co and Ni): 42 of 42 pairs go the right way. This met our marks. The order within either group wasn't tested.", "Which way HfO2's phases move with more Y, Sr, Ba, Mg or Ce, against experiment: 5 of 6 go the right way. This met our marks. The wrong one is Mg's.", "Other dopants weren't checked, nor the effects of vacancies or strain.", "VASP's r²SCAN+rVV10 differs by 6% on 23 energies (of 36 meV per formula unit on average).", "In undoped crystals, on 33 energies (of 47 meV per formula unit on average), the differences from the RPA are 6% for r²SCAN+rVV10, 33% for r²SCAN, 13% for PBEsol, 35% for LDA and 50% for HSE06.", "A doped cell's stress-free phases are searched twice, the second time harder. So a lower form may remain.", "Another quasi-random arrangement of the dopants changed 84 energies between phases by 24% on average, and 28 meV per formula unit at most."], "doubts": ["Some of these results are doubtful; see the notes after them."], "energy_over_the_polar_phase_meV_per_formula_unit": {"monoclinic (P2₁/c)": {"r²SCAN+rVV10": -76.8, "r²SCAN": -96.9, "PBEsol": -84.0, "LDA": -67.6, "HSE06": -111.9, "methods_agree_on_the_sign": "yes"}, "antipolar orthorhombic (Pbca)": {"r²SCAN+rVV10": 48.8, "r²SCAN": 54.9, "PBEsol": 49.7, "LDA": 47.4, "HSE06": 61.7, "methods_agree_on_the_sign": "yes"}, "tetragonal (P4₂/nmc)": {"r²SCAN+rVV10": -143.1, "r²SCAN": -139.5, "PBEsol": -126.1, "LDA": -134.3, "HSE06": -140.6, "methods_agree_on_the_sign": "yes"}}, "lowest_of_these": {"r²SCAN+rVV10": "tetragonal", "r²SCAN": "tetragonal", "PBEsol": "tetragonal", "LDA": "tetragonal", "HSE06": "tetragonal"}, "r²SCAN+rVV10_over_the_polar_phase_in_two_other_quasi_random_arrangements_searched_once_meV_per_formula_unit": ["no polar phase was found", "no polar phase was found"], "changes": {"from": "Hf0.5Zr0.5O2, stress-free", "the monoclinic (P2₁/c) phase's energy over the polar phase's, in meV per formula unit": {"r²SCAN+rVV10": -37.9, "r²SCAN": -41.2, "PBEsol": -27.6, "LDA": -23.4, "HSE06": -46.3, "methods_agree_on_the_sign": "yes"}, "the antipolar orthorhombic (Pbca) phase's energy over the polar phase's, in meV per formula unit": {"r²SCAN+rVV10": 65.6, "r²SCAN": 67.9, "PBEsol": 63.7, "LDA": 63.3, "HSE06": 72.2, "methods_agree_on_the_sign": "yes"}, "the tetragonal (P4₂/nmc) phase's energy over the polar phase's, in meV per formula unit": {"r²SCAN+rVV10": -197.0, "r²SCAN": -195.9, "PBEsol": -176.6, "LDA": -173.5, "HSE06": -194.8, "methods_agree_on_the_sign": "yes"}, "the polar phase's gap, in eV": {"r²SCAN+rVV10": -0.31, "r²SCAN": -0.32, "PBEsol": -0.23, "LDA": -0.22, "HSE06": -0.29, "methods_agree_on_the_sign": "yes"}, "the polar phase's last filled and first empty levels, in eV": {"HSE06": [0.32, 0.03]}}, "phases": {"polar orthorhombic (Pca2₁)": {"search": "PET-MAD relaxed 67 starts, of which 65 kept this phase, and r²SCAN+rVV10 refined 6.", "r²SCAN+rVV10": {"a_b_c_A": [5.289, 5.01, 5.055], "volume_per_cation_site_A3": 33.49, "by_element": {"Sc": {"coordination": 6.0, "bond_A": 2.134, "bader_charge_e": 2.13}, "Hf": {"coordination": 6.1, "bond_A": 2.104, "bader_charge_e": 2.72}, "Zr": {"coordination": 6.4, "bond_A": 2.131, "bader_charge_e": 2.69}, "P": {"coordination": 4.3, "bond_A": 1.599, "bader_charge_e": 3.81}, "O": {"coordination": 2.8, "bond_A": 2.015, "bader_charge_e": -1.38}}, "mean_anion_shifts_from_fluorite_A": {"tetragonal_along_a": 0.39, "polar_along_c": 0.215, "antipolar_along_c": 0.306}, "rms_shift_from_the_pure_phase_A": 0.3}, "r²SCAN": {"a_b_c_A": [5.312, 5.022, 5.07]}, "PBEsol": {"a_b_c_A": [5.282, 5.002, 5.047]}, "LDA": {"a_b_c_A": [5.224, 4.962, 5.004]}, "gap_eV": {"r²SCAN+rVV10": 4.27, "r²SCAN": 4.26, "PBEsol": 3.8, "LDA": 3.83, "HSE06": 5.43}}, "monoclinic (P2₁/c)": {"search": "PET-MAD relaxed 91 starts, of which 91 kept this phase, and r²SCAN+rVV10 refined 2.", "r²SCAN+rVV10": {"a_b_c_A": [5.357, 5.193, 5.127], "angles_deg": [90.0, 90.0, 101.1], "volume_per_cation_site_A3": 34.99, "by_element": {"Sc": {"coordination": 5.8, "bond_A": 2.106, "bader_charge_e": 2.12}, "Hf": {"coordination": 6.3, "bond_A": 2.107, "bader_charge_e": 2.72}, "Zr": {"coordination": 6.4, "bond_A": 2.128, "bader_charge_e": 2.68}, "P": {"coordination": 4.0, "bond_A": 1.553, "bader_charge_e": 3.87}, "O": {"coordination": 2.8, "bond_A": 2.006, "bader_charge_e": -1.38}}}, "r²SCAN": {"a_b_c_A": [5.378, 5.213, 5.137], "angles_deg": [90.0, 90.0, 101.2]}, "PBEsol": {"a_b_c_A": [5.35, 5.19, 5.13], "angles_deg": [90.0, 90.0, 101.4]}, "LDA": {"a_b_c_A": [5.293, 5.136, 5.096], "angles_deg": [90.0, 90.0, 101.4]}, "gap_eV": {"r²SCAN+rVV10": 4.01, "r²SCAN": 4.04, "PBEsol": 3.49, "LDA": 3.44, "HSE06": 5.14}, "last_filled_and_first_empty_levels'_shifts_from_the_polar_phase_eV": {"HSE06": [0.07, -0.22]}}, "antipolar orthorhombic (Pbca)": {"search": "PET-MAD relaxed 67 starts, of which 49 kept this phase, and r²SCAN+rVV10 refined 3.", "r²SCAN+rVV10": {"a_b_c_A": [5.233, 4.976, 5.083], "volume_per_cation_site_A3": 33.09, "by_element": {"Sc": {"coordination": 6.3, "bond_A": 2.152, "bader_charge_e": 2.13}, "Hf": {"coordination": 6.5, "bond_A": 2.123, "bader_charge_e": 2.73}, "Zr": {"coordination": 6.4, "bond_A": 2.133, "bader_charge_e": 2.68}, "P": {"coordination": 4.2, "bond_A": 1.592, "bader_charge_e": 3.8}, "O": {"coordination": 2.9, "bond_A": 2.019, "bader_charge_e": -1.38}}}, "r²SCAN": {"a_b_c_A": [5.246, 4.991, 5.102]}, "PBEsol": {"a_b_c_A": [5.225, 4.973, 5.08]}, "LDA": {"a_b_c_A": [5.179, 4.931, 5.029]}, "gap_eV": {"r²SCAN+rVV10": 4.02, "r²SCAN": 4.03, "PBEsol": 3.49, "LDA": 3.47, "HSE06": 5.16}, "last_filled_and_first_empty_levels'_shifts_from_the_polar_phase_eV": {"HSE06": [0.09, -0.18]}}, "tetragonal (P4₂/nmc)": {"search": "PET-MAD relaxed 67 starts, of which 67 kept this phase, and r²SCAN+rVV10 refined 4.", "r²SCAN+rVV10": {"a_b_c_A": [5.108, 5.17, 5.027], "volume_per_cation_site_A3": 33.19, "by_element": {"Sc": {"coordination": 6.0, "bond_A": 2.127, "bader_charge_e": 2.14}, "Hf": {"coordination": 6.2, "bond_A": 2.116, "bader_charge_e": 2.73}, "Zr": {"coordination": 6.2, "bond_A": 2.123, "bader_charge_e": 2.69}, "P": {"coordination": 4.0, "bond_A": 1.561, "bader_charge_e": 3.87}, "O": {"coordination": 2.8, "bond_A": 2.012, "bader_charge_e": -1.38}}, "rms_shift_from_the_pure_phase_A": 0.34, "share_of_Hf_and_Zr_with_eight_bonds_of_those_that_vacancies_allow": 0.65}, "r²SCAN": {"a_b_c_A": [5.124, 5.189, 5.037]}, "PBEsol": {"a_b_c_A": [5.105, 5.16, 5.023]}, "LDA": {"a_b_c_A": [5.059, 5.104, 4.984]}, "gap_eV": {"r²SCAN+rVV10": 4.49, "r²SCAN": 4.48, "PBEsol": 3.98, "LDA": 4.02, "HSE06": 5.68}, "last_filled_and_first_empty_levels'_shifts_from_the_polar_phase_eV": {"HSE06": [-0.3, -0.06]}}, "non-polar orthorhombic (Pbcn)": {"search": "PET-MAD relaxed 27 starts, of which 0 kept this phase, and r²SCAN+rVV10 refined 2.", "not_found": "In r²SCAN+rVV10 it relaxed to a structure nearer to the tetragonal phase. It ended 0.39 Å rms from the pure tetragonal phase, with 6 atoms over 0.7 Å from its sites, and 33% of the way to the Pbcn phase. That end lies at +22.1 meV per formula unit from the polar phase."}}, "r²SCAN+rVV10_structure_of_the_polar_phase": {"cell_A": [[10.579, 0.0, 0.0], [0.0, 10.02, 0.0], [0.0, 0.0, 10.11]], "fractional_positions": {"Sc": "0.0189 0.0151 0.9966; 0.4864 0.2575 0.2653; 0.5140 0.5056 0.5077", "Hf": "0.0187 0.9963 0.4990; 0.9885 0.2364 0.7497; 0.0145 0.4925 0.5030; 0.9927 0.7595 0.2542; 0.2710 0.2411 0.5023; 0.2574 0.7132 0.4754; 0.4845 0.2393 0.7509; 0.5139 0.5357 0.9745; 0.4922 0.7454 0.2332; 0.7475 0.9964 0.7641; 0.7632 0.2563 0.9941; 0.7662 0.2202 0.5093; 0.7847 0.7582 0.0087", "Zr": "0.9905 0.2361 0.2557; 0.0222 0.5099 0.0004; 0.9744 0.7419 0.7372; 0.2383 0.0108 0.2444; 0.2329 0.0075 0.7563; 0.2688 0.2522 0.9990; 0.2374 0.5136 0.7410; 0.2617 0.7356 0.0045; 0.5181 0.0331 0.0110; 0.5079 0.9997 0.4931; 0.7310 0.0210 0.2469; 0.7379 0.5035 0.7353; 0.7459 0.7281 0.4767", "P": "0.2140 0.4839 0.2509; 0.4776 0.8020 0.7831; 0.7271 0.4526 0.2767", "O": "0.1385 0.1518 0.1269; 0.1147 0.1329 0.3766; 0.1347 0.1383 0.6223; 0.1208 0.1456 0.8714; 0.0748 0.4132 0.1910; 0.1819 0.4009 0.3970; 0.0755 0.4002 0.6684; 0.1779 0.4066 0.9220; 0.1716 0.6049 0.1378; 0.0844 0.6276 0.3737; 0.1290 0.6441 0.6193; 0.1045 0.6484 0.8763; 0.0784 0.9036 0.1599; 0.1655 0.8858 0.4061; 0.0829 0.8992 0.6672; 0.1852 0.9072 0.9229; 0.3865 0.1318 0.1333; 0.3626 0.1024 0.3802; 0.3850 0.0963 0.6285; 0.3689 0.1100 0.8803; 0.3072 0.3823 0.1814; 0.4298 0.3371 0.4366; 0.3165 0.3312 0.6841; 0.4373 0.3493 0.9324; 0.4070 0.6266 0.1047; 0.3117 0.5874 0.3269; 0.3591 0.5811 0.5905; 0.3466 0.6017 0.8774; 0.3263 0.8526 0.1649; 0.4134 0.8339 0.4247; 0.3494 0.8152 0.7072; 0.4394 0.8548 0.9235; 0.6376 0.1652 0.1275; 0.6136 0.1424 0.3799; 0.6397 0.1215 0.6313; 0.6192 0.1571 0.8790; 0.5997 0.4409 0.2000; 0.6903 0.3888 0.4130; 0.5741 0.3951 0.6759; 0.6815 0.4296 0.9242; 0.6322 0.6744 0.0829; 0.5819 0.6474 0.3744; 0.6499 0.6192 0.6038; 0.5573 0.6757 0.8175; 0.5656 0.9262 0.1832; 0.6700 0.9043 0.4250; 0.5635 0.8987 0.7047; 0.6841 0.9227 0.9430; 0.8832 0.1250 0.1248; 0.8664 0.0968 0.3787; 0.8917 0.0975 0.6282; 0.8618 0.1247 0.8729; 0.8179 0.3642 0.1907; 0.9316 0.3294 0.4320; 0.8237 0.3363 0.6721; 0.9297 0.3518 0.9255; 0.9268 0.6487 0.1035; 0.8053 0.5776 0.3196; 0.8847 0.5996 0.6008; 0.8492 0.6220 0.8617; 0.8239 0.8552 0.1844; 0.9212 0.8300 0.4276; 0.8101 0.8375 0.6623; 0.9220 0.8707 0.8944"}}, "notes_on_the_results": {"doubts": ["The cell that is listed as tetragonal is so only on average. It has distorted with the cell's own period, and only 65% of the Hf and Zr that could have eight bonds keep them. An undistorted tetragonal phase would lie higher."]}, "run_times": ["one phase's search with PET-MAD, and its r²SCAN+rVV10 relaxations in our DFT code, 20 runs (96 atoms): 171 to 1,293 s each on 8 vCPUs (AMD EPYC, AMD EPYC 9755, Intel Xeon, Intel Xeon 6975P-C, Intel Xeon Platinum 8488C).", "tighter r²SCAN+rVV10 relaxations of the phases in our DFT code, 8 runs (96 atoms): 63 to 107 s each on 8 vCPUs (AMD EPYC 9755).", "r²SCAN+rVV10 single points in our DFT code, with a search for lower electronic states and Bader charges (96 atoms): 1,819 s on 8 vCPUs (AMD EPYC 9755).", "the phases, bands and saddle relaxed again in r²SCAN, in our DFT code, with steps from PET-MAD (96 atoms): 1,679 s on 8 vCPUs (AMD EPYC 9755).", "tighter r²SCAN relaxations of the phases in our DFT code (96 atoms): 372 s on 8 vCPUs (AMD EPYC 9755).", "r²SCAN single points in our DFT code, with a search for lower electronic states (96 atoms): 879 s on 8 vCPUs (AMD EPYC 9755).", "the phases, bands and saddle relaxed again in PBEsol, in our DFT code, with steps from PET-MAD (96 atoms): 1,940 s on 8 vCPUs (AMD EPYC 9755).", "tighter PBEsol relaxations of the phases in our DFT code (96 atoms): 207 s on 8 vCPUs (AMD EPYC 9755).", "PBEsol single points in our DFT code, with a search for lower electronic states (96 atoms): 162 s on 8 vCPUs (AMD EPYC 9755).", "the phases, bands and saddle relaxed again in LDA, in our DFT code, with steps from PET-MAD (96 atoms): 2,035 s on 8 vCPUs (AMD EPYC 9755).", "tighter LDA relaxations of the phases in our DFT code (96 atoms): 189 s on 8 vCPUs (AMD EPYC 9755).", "LDA single points in our DFT code, with a search for lower electronic states (96 atoms): 124 s on 8 vCPUs (AMD EPYC 9755).", "HSE06 single points in our DFT code, with a search for lower electronic states (96 atoms): 59 s on one H100."]}